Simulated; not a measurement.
{"formula": "Tl2CdSnSe4", "space_group": "I-42m", "property": "relaxed structure and ground state", "method": {"name": "PBEsol", "program": "VASP 6.6.1", "in_general": "The crystal is relaxed with density functional theory in VASP, a plane-wave PAW code, using PBEsol, a GGA functional, with spin. DFT starts from a learned potential's guess (PET-MAD or PET-OMat) where that lies near the starting structure, and from the starting structure too where the guess goes far. A few collinear magnetic orders are tried wherever a moment survives, and the relaxation keeps the starting symmetry unless such an order lowers it. All this is at 0 K, for perfectly ordered crystals, without zero-point energy, spin–orbit coupling, a Hubbard U or long-range dispersion forces. VASP gives the energies, forces and stresses, and our own optimiser moves the atoms and the cell, with the stress corrected for the finite cutoff.", "caveats": ["Spin–orbit coupling, which is left out, may narrow or close this gap. In our tests on 202 insulators with thallium, pooled over methods from PBE and r²SCAN to hybrids and G₀W₀, it took 0.15 eV off the gap in the median, and up to 1.0."]}, "structure": {"cell": {"a": 7.974, "c": 6.821}, "sites": [["Tl", "4c", 0, 0.5, 0], ["Cd", "2a", 0, 0, 0], ["Sn", "2b", 0, 0, 0.5], ["Se", "8i", 0.1765, 0.1765, 0.2633]], "relaxed_in": "PBEsol", "starting_structure": "a calculated one, made by putting other elements into a structure from the Materials Project or the Crystallography Open Database and relaxing it with the learned potential PET-OMat", "before_relaxation": {"space_group": "I-42m", "cell": {"a": 8.253, "c": 7.038}, "sites": [["Tl", "4c", 0, 0.5, 0], ["Cd", "2a", 0, 0, 0], ["Sn", "2b", 0, 0, 0.5], ["Se", "8i", 0.1704, 0.1704, 0.2661]]}}, "values": {"volume_Å3_per_atom": 27.11, "density_g_per_cm3": 7.32, "formation_energy_eV_per_atom": -0.417, "band_gap_eV": 0.39, "least_direct_gap_eV": 0.39, "magnetic_order": "none"}, "notes_on_the_results": {"notes": ["Relaxed Tl₂CdSnSe₄: space group I-42m, 8 atoms in the primitive cell, 27.11 Å³ per atom, 7.32 g/cm³", "Neighbours: Tl has 8 Se (4 at 3.35 and 4 at 3.44 Å) and 2 Tl at 3.41 Å. Cd has 4 Se at 2.68 Å [CdSe₄ tetrahedron, angles 96 to 117°]. Sn has 4 Se at 2.56 Å [SnSe₄ tetrahedron, angles 102 to 113°]. Se has 1 Sn at 2.56 Å, 1 Cd at 2.68 Å (Sn–Se–Cd 81°) and 4 Tl (2 at 3.35 and 2 at 3.44 Å). The shortest Cd–Sn distance is 3.41 Å, Tl–Cd 3.99 Å and Tl–Sn 3.99 Å.", "Formation energy: −0.417 eV per atom, from hcp Tl (space group P6_3/mmc), hcp Cd (space group P6_3/mmc), white Sn (space group I4_1/amd; PBEsol puts this form 30 meV per atom lower than grey Sn) and trigonal Se (space group P3_121).", "Magnetism: no moments survive from a start with parallel spins.", "Band gap (PBEsol): 0.39 eV, direct, at the zone-boundary point k = (1, 0, 0). Spin–orbit coupling, which is left out, may narrow or close this gap. In our tests on 202 insulators with thallium, pooled over methods from PBE and r²SCAN to hybrids and G₀W₀, it took 0.15 eV off the gap in the median, and up to 1.0. Here k is in the reciprocal axes of the conventional cell."]}, "run_times": {"this_calculation": ["The learned potential PET-MAD, first guess at the structure, which DFT may not use (8 atoms): 13 s on 4 vCPUs (AMD EPYC).", "VASP, PBEsol single point (8 atoms, 3×3×3 k-mesh, spin-polarised, light settings): 26 s on 16 vCPUs (AMD EPYC).", "The learned potential PET-OMat, finite-difference Hessian to precondition DFT's relaxation, 2 runs (8 atoms): 7 to 8 s each on 4 vCPUs (Intel Xeon).", "VASP, PBEsol relaxation, 2 runs (8 atoms): 50 s (3×3×3 k-mesh, 4 steps) and 2.0 min (5×5×5 k-mesh, 3 steps) on 16 vCPUs (AMD EPYC).", "VASP, PBEsol single point with band energies (8 atoms, 5×5×5 k-mesh, bands at 63 k-points): 68 s on 16 vCPUs (AMD EPYC).", "Together these used 72 vCPU-minutes."]}}